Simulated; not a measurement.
{"formula": "Li4Ni3Co3Sn2O16", "space_group": "Cm", "property": "Bader charges", "method": {"name": "r²SCAN+U (U = 2.4 eV on Ni and 2.3 eV on Co), with Bader's analysis of the density", "program": "our DFT code", "known_error": "In our tests on over 100 crystals, our DFT code's and VASP's mean charges of an element differed by 0.01 e in the median, and by about 0.3 e at most, in perchlorates, where our DFT code's match a calculation with all the electrons."}, "notes": ["Sites are numbered by element in the order of the structure's list, and are given only where an element's atoms differ by 0.05 e or more.", "A Bader charge is not an oxidation state: in a salt it's usually smaller, and in an alloy it also counts how the atoms share the space.", "Our own script averages the atoms' charges, and gives any maximum of the density on a bond between two like atoms of a non-metal or metalloid to those atoms.", "The values leave out spin–orbit coupling.", "The remaining notes are on the crystal's structure and ground state.", "In our tests on oxides, the gap in r²SCAN with a U missed measured ones by 0.5 eV on average, and was about as often too wide as too narrow.", "r²SCAN+U can choose the wrong magnetic order, or give one to a crystal that really has none."], "values": {"mean_charges_e": {"Li": 0.89, "Ni": 1.49, "Co": 1.58, "Sn": 2.56, "O": -1.12}, "charges_of_unlike_sites_e": {"Ni1": 1.54, "Ni2": 1.47, "Co1": 1.7, "Co2": 1.52, "O1": -1.02, "O2": -1.04, "O3": -1.21, "O4": -1.0, "O5": -1.11, "O6": -1.17, "O7": -1.01, "O8": -1.17, "O9": -1.18, "O10": -1.09, "O11": -1.15, "O12": -1.15}, "mean_basin_volumes_Å3": {"Li": 2.8, "Ni": 7.3, "Co": 7.1, "Sn": 10.1, "O": 12.1}}, "structure": {"cell": {"a": 10.024, "b": 5.654, "c": 9.464, "beta": 91.47}, "sites": [["Li", "2a", 0, 0, 0], ["Li", "2a", -0.007, 0, 0.4995], ["Li", "2a", 0.3377, 0, 0.896], ["Li", "2a", 0.6534, 0, 0.404], ["Ni", "2a", 0.8272, 0, 0.7191], ["Ni", "4b", 0.4103, 0.2473, 0.2212], ["Co", "2a", 0.1643, 0, 0.219], ["Co", "4b", 0.0806, 0.2532, 0.7199], ["Sn", "2a", 0.319, 0, 0.499], ["Sn", "2a", 0.6692, 0, 0.9933], ["O", "2a", -0.001, 0, 0.3114], ["O", "2a", -0.005, 0, 0.8132], ["O", "2a", 0.1485, 0, 0.6079], ["O", "2a", 0.326, 0, 0.121], ["O", "2a", 0.4724, 0, 0.3442], ["O", "2a", 0.5163, 0, 0.839], ["O", "2a", 0.6636, 0, 0.619], ["O", "2a", 0.8455, 0, 0.1038], ["O", "4b", 0.0868, 0.2352, 0.1057], ["O", "4b", 0.2428, 0.2741, 0.8327], ["O", "4b", 0.2407, 0.2246, 0.3419], ["O", "4b", 0.4136, 0.2656, 0.6088]], "relaxed_in": "r²SCAN+U (U = 2.4 eV on Ni and 2.3 eV on Co)", "starting_structure": "a calculated one from the Materials Project"}, "ground_state": {"method": "r²SCAN+U", "program": "our DFT code", "energy_above_hull_meV_per_atom": 44, "magnetic_order": "ferromagnetic"}, "run_times": {"this_property": ["Our DFT code, r²SCAN+U single point with Bader charges (28 atoms, 160 k-points, spin-polarised): 2.7 min on 16 vCPUs (Intel Xeon)."]}}